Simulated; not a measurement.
{"formula": "CaAuSi", "space_group": "P6_3/mmc", "property": "electric field gradients and quadrupole couplings", "method": {"name": "r²SCAN", "program": "dft", "known_error": "These runs use the DFT code's usual PAW data, as the ground state did."}, "notes": ["The gradients are for atoms at rest. Vzz is the tensor's principal value of largest size. A coupling is the size of eQVzz/h, for the isotope's tabulated quadrupole moment Q (Stone, IAEA, INDC(NDS)-0833, 2021).", "Spin–orbit coupling is left out, which can move the gradients at and beside Au. In our tests it moved some heavy elements' by next to nothing, and Bi's in Bi₂Se₃ by over half.", "The gradients are those of the magnetic state, whose order, uneven filling of the orbitals or slight distortion can give a site a gradient or an asymmetry that the structure's symmetry forbids. Where it makes a site's atoms differ, the largest is given. An NQR line leaves out the hyperfine field of that order, which would split it."], "caution": "Some of these results are doubtful; see the notes after them.", "values": {"sites": {"Ca": {"Vzz_1e21_V_per_m2": -0.71, "asymmetry": 0.0, "isotope": "43Ca", "quadrupole_coupling_size_MHz": 0.697, "highest_NQR_line_MHz": 0.149}, "Au": {"Vzz_1e21_V_per_m2": 34.2, "asymmetry": 0.0, "Vzz_axis": "along c", "isotope": "197Au", "quadrupole_coupling_size_MHz": 453, "highest_NQR_line_MHz": 226}, "Si": {"Vzz_1e21_V_per_m2": 1.01, "asymmetry": 0.0}}}, "structure": {"cell": {"a": 4.235, "c": 8.466}, "sites": [["Ca", "2a", 0, 0, 0], ["Au", "2c", "1/3", "2/3", 0.25], ["Si", "2d", "1/3", "2/3", 0.75]], "relaxed_in": "r²SCAN", "starting_structure": "a calculated one from the Alexandria database"}, "ground_state": {"method": "r²SCAN", "program": "dft", "energy_above_hull_meV_per_atom": 39, "magnetic_order": "ferromagnetic"}, "notes_on_the_results": {"notes": ["By Löwdin's projections in the DFT code, Au's d orbitals hold 9.56 electrons, and dxy + dx²−y² − (dxz + dyz)/2 − dz² is −0.10, with z along the axis of Vzz. These counts move charge from anions to cations, so they compare only between sites with like neighbours, and to about 0.03 electron. A positive imbalance makes Vzz more positive, but uneven p orbitals, which aren't counted, often outweigh it.", "The gradient at Au is less sure than the known error says. Those of linear gold(I) were 11 to 38% too small, and those of square-planar gold(III) up to 1.9 mm/s off, most of all where the measured one is near zero.", "At Ca and Si, a coarser mesh of k-points may change the gradient by up to a quarter, or by 0.04 × 10²¹ V/m² where it is small.", "The remaining notes are on the crystal's structure and ground state.", "The crystal lies 39 meV per atom above another structure of this formula, one from OQMD in space group Imm2.", "DFT often gives a metal weak moments that the real one lacks, so this one's may not be real."]}, "run_times": {"this_property": ["r²SCAN single point with electric field gradients, 3 runs (6 atoms, 3,610 k-points, spin-polarised): 54 s to 3.2 min each on 4 vCPUs (Intel Xeon), summing to 5.7 min.", "r²SCAN search for the lowest filling of the orbitals with electric field gradients (6 atoms, 3,610 k-points, spin-polarised): 5.8 min on 4 vCPUs (Intel Xeon).", "r²SCAN single point with electric field gradients on a coarser k-mesh as a check (6 atoms, 1,800 k-points, spin-polarised): 3.1 min on 4 vCPUs (Intel Xeon).", "r²SCAN single point (6 atoms, 864 k-points, spin-polarised): 58 s on 4 vCPUs (Intel Xeon).", "Together these used 62 vCPU-minutes."]}}